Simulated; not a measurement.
{"formula": "Tl2CaPbBr6", "space_group": "P2_1/c", "property": "Bader charges", "method": {"name": "r²SCAN+rVV10, with Bader's analysis of the density", "program": "our DFT code", "known_error": "In our tests on over 100 crystals, our DFT code's and VASP's mean charges of an element differed by 0.01 e in the median, and by about 0.3 e at most, in perchlorates, where our DFT code's match a calculation with all the electrons."}, "notes": ["A Bader charge is not an oxidation state: in a salt it's usually smaller, and in an alloy it also counts how the atoms share the space.", "Our own script averages the atoms' charges, and gives any maximum of the density on a bond between two like atoms of a non-metal or metalloid to those atoms.", "The values leave out spin–orbit coupling.", "The remaining notes are on the crystal's structure and ground state.", "Without spin–orbit coupling, the gap in r²SCAN+rVV10 of a halide of Tl or Pb is typically about 10% too narrow.", "With spin–orbit coupling a gap in r²SCAN+rVV10 is usually too narrow, so it needn't be nearer the real one than the gap without."], "values": {"mean_charges_e": {"Tl": 0.7, "Ca": 1.56, "Pb": 1.22, "Br": -0.7}, "mean_basin_volumes_Å3": {"Tl": 31.5, "Ca": 13.7, "Pb": 24.7, "Br": 39.0}}, "structure": {"cell": {"a": 7.329, "b": 8.272, "c": 13.196, "beta": 123.05}, "sites": [["Tl", "4e", 0.2946, 0.0988, 0.7508], ["Ca", "2a", 0, 0, 0], ["Pb", "2d", 0.5, 0, 0.5], ["Br", "4e", 0.1162, 0.0326, 0.2446], ["Br", "4e", 0.2176, 0.6909, 0.0579], ["Br", "4e", 0.3826, 0.1768, 0.0549]], "relaxed_in": "r²SCAN+rVV10", "starting_structure": "a calculated one from the Alexandria database"}, "ground_state": {"method": "r²SCAN+rVV10", "program": "our DFT code", "energy_above_hull_meV_per_atom": 26, "magnetic_order": "none"}, "run_times": {"this_property": ["Our DFT code, r²SCAN+rVV10 single point with Bader charges (20 atoms, 60 k-points): 16 s on 16 vCPUs (Intel Xeon)."]}}